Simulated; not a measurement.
{"material": "amorphous Tb₂O₃ on Si", "family": "amorphous insulators on silicon, germanium and other cubic channels", "design": {"channel": "Si", "host": "Tb", "guest": null, "share": 0.2, "nitrogen": 0}, "what": "one periodic stack of amorphous Tb₂O₃ and Si(001), with two interfaces", "formula": "Tb42O79Si88", "method": "A stack is periodic, with two abrupt interfaces on Si(001), and has no native oxide, interlayer, hydrogen or fixed charge. The insulator has just enough extra anions to take the electrons of the faces' cut bonds. The insulator was melted and quenched between the faces by the learned potential PET-MAD, with every mass set to 25 u, under restraints that keep the channel whole, its back bonds free of anions, the anions apart and the film unpolarised. Then r²SCAN relaxed it for up to about eight steps at one k-point, with the channel's inner planes held, and lined up the two sides by the potentials at their atoms. The insulator's edges are medians over 6 cells of the glass alone, which PET-MAD quenched and r²SCAN relaxed. They are from PBE0 with 1/ε∞ of exact exchange, in one snapshot of PET-MAD's zero-point and 300 K vibrations. The channel's edges are HSE06's at r²SCAN's lattice, with the valence edge raised as spin–orbit coupling raises r²SCAN's. The code is our DFT code, but for the channel's lattice and spin–orbit shift and the glass's ε∞, which are VASP's.", "check_against_measurements": {"summary": "This method failed its check, against internal photoemission from one group on 12 channels and photoemission from seven groups on silicon. Between channels, a change in the insulator's conduction edge over the channel's valence edge was 0.68 eV off (root mean square), where 0.5 was allowed and predicting no change gives 0.70. A change of insulator was 0.69 eV off for electrons, against 0.64, and 0.87 for holes, against 0.92. Without silica, both were about twice as far off as predicting no change. Against internal photoemission, the conduction edges of insulators other than silica lay 0.5 eV too low on silicon, on average, and 0.5 eV too high on germanium. Barriers for holes were 0.7 eV too high on average, and Al₂O₃'s and HfO₂'s on silicon 0.9 to 2.3 eV too high. Nine of the alloy channels weren't compared, SiGe among them. The channel's gap, which the barrier for electrons subtracts, is unchecked, as are the density, the permittivity and the bonds.", "properties": {}}, "known_limit": "Where our DFT code holds a lanthanide's 4f shell in the core, it uses pslibrary's PAW files with an added f projector. That projector was set by agreement with VASP, so a repeat in VASP isn't wholly independent.", "caveats": ["The potential feels no long-range field, and it sets where the ions near the interface end up, and so the interface's dipole. Melting eight pairs again in r²SCAN moved their mean barriers by up to 0.7 eV, and the standard errors leave that out.", "A stack has a gap if r²SCAN gives it over 0.3 eV at its one k-point. The others are averaged in, and the mean is unsound if they are the majority.", "The learned potential treated Tb as Y. DFT has Tb with its 4f shell in the core, so the edges leave out any 4f levels.", "By our own rule, a cell is partly crystallised if its cations' strongest Bragg peak is over half a perfect crystal's. Glassy ones have 0.15 to 0.4 of it, and some lie between.", "The hybrid's gaps of these glasses can miss those of real films by about 2 eV either way. Silica's is 9.9 eV against a measured 8.9 (Afanas'ev and Stesmans, 2000)."], "this_stack": {"electron_barrier_ev": 1.629, "hole_barrier_ev": 2.413, "r2scan_gap_at_one_k_point_ev": 1.223}, "mean_of_all_stacks": {"electron_barrier_ev": 1.455, "hole_barrier_ev": 2.587, "percent_with_a_gap": 100.0}, "partly_crystallised": false, "strongest_bragg_peak_of_the_cations": 0.485, "mean_atom_of_the_channel_faces": {"bonds_to_insulator_anions": 2.0, "bonds_to_insulator_cations": 0.0, "bonds_along_the_face": 0.0, "share_with_under_four_bonds": 0.0}, "largest_force_left_ev_angstrom": 0.031, "quench_ps": 13.8, "structure_from_learned_potential": {"lattice_angstrom": [[10.88, 0.0, 0.0], [0.0, 10.88, 0.0], [0.0, 0.0, 30.901]], "sites_fractional": [["Si", 0.9784, 0.9725, 0.4376], ["Si", 0.257, 0.268, 0.4367], ["Si", 0.0224, 0.51, 0.4408], ["Si", 0.2211, 0.7263, 0.4422], ["Si", 0.5202, 0.0202, 0.4432], ["Si", 0.7205, 0.2377, 0.4366], ["Si", 0.4695, 0.469, 0.4471], ["Si", 0.7613, 0.7668, 0.4439], ["Si", 0.1257, 0.3797, 0.3924], ["Si", 0.3712, 0.1196, 0.3984], ["Si", 0.12, 0.8648, 0.3952], ["Si", 0.371, 0.6193, 0.4011], ["Si", 0.6106, 0.3771, 0.3959], ["Si", 0.8704, 0.1235, 0.3966], ["Si", 0.6243, 0.8763, 0.3982], ["Si", 0.8696, 0.6194, 0.4004], ["Si", 0.9977, 0.2484, 0.3523], ["Si", 0.2471, 0.9958, 0.3533], ["Si", 0.9923, 0.7431, 0.3523], ["Si", 0.2537, 0.5036, 0.3512], ["Si", 0.4937, 0.2452, 0.3521], ["Si", 0.7476, 0.9981, 0.3519], ["Si", 0.4972, 0.747, 0.3553], ["Si", 0.7462, 0.4984, 0.3538], ["Si", 0.125, 0.125, 0.3081], ["Si", 0.375, 0.375, 0.3081], ["Si", 0.125, 0.625, 0.3081], ["Si", 0.375, 0.875, 0.3081], ["Si", 0.625, 0.125, 0.3081], ["Si", 0.875, 0.375, 0.3081], ["Si", 0.625, 0.625, 0.3081], ["Si", 0.875, 0.875, 0.3081], ["Si", 0.0, 0.0, 0.2641], ["Si", 0.25, 0.25, 0.2641], ["Si", 0.0, 0.5, 0.2641], ["Si", 0.25, 0.75, 0.2641], ["Si", 0.5, 0.0, 0.2641], ["Si", 0.75, 0.25, 0.2641], ["Si", 0.5, 0.5, 0.2641], ["Si", 0.75, 0.75, 0.2641], ["Si", 0.125, 0.375, 0.22], ["Si", 0.375, 0.125, 0.22], ["Si", 0.125, 0.875, 0.22], ["Si", 0.375, 0.625, 0.22], ["Si", 0.625, 0.375, 0.22], ["Si", 0.875, 0.125, 0.22], ["Si", 0.625, 0.875, 0.22], ["Si", 0.875, 0.625, 0.22], ["Si", 0.0, 0.25, 0.176], ["Si", 0.25, 0.0, 0.176], ["Si", 0.0, 0.75, 0.176], ["Si", 0.25, 0.5, 0.176], ["Si", 0.5, 0.25, 0.176], ["Si", 0.75, 0.0, 0.176], ["Si", 0.5, 0.75, 0.176], ["Si", 0.75, 0.5, 0.176], ["Si", 0.125, 0.125, 0.132], ["Si", 0.375, 0.375, 0.132], ["Si", 0.125, 0.625, 0.132], ["Si", 0.375, 0.875, 0.132], ["Si", 0.625, 0.125, 0.132], ["Si", 0.875, 0.375, 0.132], ["Si", 0.625, 0.625, 0.132], ["Si", 0.875, 0.875, 0.132], ["Si", 0.9984, 0.0002, 0.0847], ["Si", 0.2535, 0.2484, 0.0897], ["Si", 0.9917, 0.5047, 0.0886], ["Si", 0.2476, 0.755, 0.0855], ["Si", 0.4975, 1.0, 0.0879], ["Si", 0.7518, 0.2539, 0.0862], ["Si", 0.5016, 0.4961, 0.0861], ["Si", 0.749, 0.7537, 0.0873], ["Si", 0.1182, 0.3701, 0.0504], ["Si", 0.3793, 0.13, 0.0437], ["Si", 0.1237, 0.878, 0.0369], ["Si", 0.3755, 0.6251, 0.0432], ["Si", 0.6299, 0.3759, 0.039], ["Si", 0.875, 0.1319, 0.0401], ["Si", 0.6265, 0.8823, 0.0431], ["Si", 0.8688, 0.6289, 0.0417], ["Si", 0.0197, 0.2489, 0.9979], ["Si", 0.2318, 0.0377, 0.998], ["Si", 0.0191, 0.7196, 0.9964], ["Si", 0.2247, 0.5017, 0.0069], ["Si", 0.525, 0.2286, 0.996], ["Si", 0.7336, 0.0215, 0.9972], ["Si", 0.518, 0.7403, 0.0003], ["Si", 0.7266, 0.5289, 0.9941], ["Tb", 0.2193, 0.7482, 0.8414], ["Tb", 0.5308, 0.949, 0.73], ["Tb", 0.9387, 0.6889, 0.8042], ["O", 0.9198, 0.0646, 0.875], ["O", 0.4539, 0.7791, 0.954], ["Tb", 0.6473, 0.1835, 0.5366], ["Tb", 0.4776, 0.4871, 0.818], ["O", 0.2971, 0.0263, 0.9509], ["Tb", 0.0063, 0.0323, 0.8101], ["O", 0.9799, 0.4793, 0.7718], ["O", 0.8795, 0.5793, 0.5609], ["O", 0.4569, 0.3062, 0.6638], ["O", 0.5939, 0.7968, 0.773], ["O", 0.685, 0.5355, 0.8067], ["Tb", 0.9562, 0.5266, 0.7011], ["O", 0.7284, 0.9834, 0.7063], ["O", 0.2851, 0.5483, 0.8109], ["O", 0.5242, 0.5124, 0.4932], ["O", 0.9425, 0.52, 0.8633], ["O", 0.8746, 0.8674, 0.4555], ["O", 0.6188, 0.9913, 0.8822], ["Tb", 0.2819, 0.6255, 0.7432], ["O", 0.7108, 0.7346, 0.4924], ["O", 0.4789, 0.5045, 0.7449], ["O", 0.4002, 0.1409, 0.8796], ["O", 0.2322, 0.8638, 0.6344], ["O", 0.4768, 0.262, 0.5713], ["O", 0.9603, 0.2503, 0.8135], ["O", 0.4685, 0.2899, 0.8098], ["Tb", 0.1306, 0.6874, 0.6324], ["O", 0.6286, 0.7198, 0.6677], ["Tb", 0.5845, 0.8586, 0.5403], ["Tb", 0.1838, 0.1604, 0.7236], ["O", 0.2633, 0.4267, 0.5553], ["Tb", 0.7153, 0.9986, 0.6318], ["O", 0.7866, 0.477, 0.6528], ["Tb", 0.076, 0.5056, 0.5485], ["Tb", 0.8966, 0.903, 0.5332], ["O", 0.2352, 0.6328, 0.9002], ["Tb", 0.2788, 0.2379, 0.925], ["O", 0.0662, 0.4791, 0.6209], ["Tb", 0.4343, 0.7739, 0.6493], ["O", 0.1818, 0.147, 0.7976], ["O", 0.1789, 0.2222, 0.4784], ["O", 0.4595, 0.2836, 0.9535], ["Tb", 0.6149, 0.3785, 0.6239], ["O", 0.7384, 0.2051, 0.6418], ["Tb", 0.8101, 0.3795, 0.7936], ["O", 0.7047, 0.288, 0.7422], ["O", 0.7442, 0.3211, 0.8621], ["O", 0.9756, 0.3089, 0.6847], ["Tb", 0.8399, 0.1712, 0.7048], ["O", 0.0023, 0.0537, 0.7356], ["O", 0.5276, 0.5419, 0.8847], ["Tb", 0.9629, 0.2173, 0.5029], ["Tb", 0.4163, 0.1225, 0.6246], ["Tb", 0.0751, 0.519, 0.9171], ["O", 0.1422, 0.3372, 0.8801], ["Tb", 0.2509, 0.8617, 0.5491], ["O", 0.7406, 0.3416, 0.567], ["Tb", 0.9008, 0.8753, 0.9036], ["O", 0.3671, 0.3575, 0.4584], ["O", 0.1185, 0.6016, 0.9905], ["O", 0.9883, 0.3219, 0.9536], ["O", 0.1547, 0.5728, 0.6932], ["O", 0.352, 0.8985, 0.8463], ["Tb", 0.2409, 0.4063, 0.6596], ["Tb", 0.4937, 0.2952, 0.7355], ["Tb", 0.9096, 0.3376, 0.6165], ["O", 0.385, 0.1049, 0.7372], ["O", 0.2716, 0.7978, 0.4832], ["Tb", 0.1072, 0.0234, 0.6215], ["O", 0.9837, 0.7328, 0.946], ["Tb", 0.4005, 0.5824, 0.9328], ["O", 0.1199, 0.6179, 0.4579], ["O", 0.5757, 0.0544, 0.7977], ["O", 0.0588, 0.9006, 0.5683], ["Tb", 0.8974, 0.8731, 0.7136], ["O", 0.6197, 0.1346, 0.4564], ["O", 0.0459, 0.8411, 0.8523], ["O", 0.7867, 0.7485, 0.8639], ["O", 0.2224, 0.1797, 0.6526], ["O", 0.8263, 0.0865, 0.5362], ["O", 0.8046, 0.9511, 0.96], ["Tb", 0.1325, 0.3695, 0.8044], ["O", 0.1911, 0.6676, 0.5634], ["Tb", 0.7379, 0.5527, 0.88], ["O", 0.5831, 0.0319, 0.5766], ["Tb", 0.3652, 0.0841, 0.8107], ["O", 0.9841, 0.4348, 0.4841], ["Tb", 0.9296, 0.2587, 0.8843], ["O", 0.7673, 0.3, 0.4817], ["O", 0.8679, 0.8907, 0.788], ["Tb", 0.5957, 0.1806, 0.8573], ["O", 0.2596, 0.4393, 0.9595], ["O", 0.432, 0.7771, 0.5713], ["O", 0.5088, 0.9706, 0.658], ["O", 0.3973, 0.7756, 0.7178], ["O", 0.7538, 0.8423, 0.5819], ["Tb", 0.6358, 0.642, 0.7351], ["Tb", 0.4405, 0.9473, 0.9074], ["O", 0.6053, 0.5549, 0.5814], ["Tb", 0.2849, 0.243, 0.5393], ["O", 0.489, 0.9675, 0.4904], ["Tb", 0.7246, 0.5066, 0.5254], ["O", 0.9435, 0.7181, 0.6595], ["O", 0.9221, 0.0091, 0.6507], ["O", 0.041, 0.2781, 0.5614], ["O", 0.2368, 0.3499, 0.7337], ["O", 0.8419, 0.6729, 0.7388], ["O", 0.7824, 0.4988, 0.9475], ["O", 0.3458, 0.5794, 0.6342], ["O", 0.1269, 0.7258, 0.7776], ["O", 0.6234, 0.1187, 0.9804], ["Tb", 0.6865, 0.8918, 0.8222], ["O", 0.275, 0.0656, 0.5728], ["Tb", 0.7757, 0.6614, 0.6203], ["Tb", 0.3944, 0.5722, 0.5645], ["O", 0.6071, 0.624, 0.9838], ["O", 0.1354, 0.1534, 0.9827], ["O", 0.0215, 0.0234, 0.4841]]}, "structure_after_r2scan": {"lattice_angstrom": [[10.88, 0.0, 0.0], [0.0, 10.88, 0.0], [0.0, 0.0, 30.901]], "sites_fractional": [["Si", 0.9834, 0.9745, 0.4371], ["Si", 0.2603, 0.2736, 0.4374], ["Si", 0.0243, 0.5116, 0.441], ["Si", 0.223, 0.7263, 0.4405], ["Si", 0.5233, 0.0225, 0.4432], ["Si", 0.7244, 0.2394, 0.4355], ["Si", 0.4744, 0.472, 0.4465], ["Si", 0.7665, 0.7694, 0.443], ["Si", 0.1274, 0.3814, 0.3927], ["Si", 0.3719, 0.1218, 0.3994], ["Si", 0.1221, 0.8663, 0.3944], ["Si", 0.3736, 0.62, 0.4006], ["Si", 0.6129, 0.3781, 0.3954], ["Si", 0.8739, 0.125, 0.3965], ["Si", 0.6256, 0.8774, 0.3984], ["Si", 0.8713, 0.6197, 0.4004], ["Si", 0.9999, 0.2501, 0.3522], ["Si", 0.2492, 0.9979, 0.3531], ["Si", 0.9935, 0.7439, 0.3521], ["Si", 0.255, 0.5043, 0.3509], ["Si", 0.4943, 0.2457, 0.3521], ["Si", 0.749, 0.9989, 0.352], ["Si", 0.4986, 0.7482, 0.3548], ["Si", 0.7476, 0.4995, 0.3533], ["Si", 0.125, 0.125, 0.3081], ["Si", 0.375, 0.375, 0.3081], ["Si", 0.125, 0.625, 0.3081], ["Si", 0.375, 0.875, 0.3081], ["Si", 0.625, 0.125, 0.3081], ["Si", 0.875, 0.375, 0.3081], ["Si", 0.625, 0.625, 0.3081], ["Si", 0.875, 0.875, 0.3081], ["Si", 0.0, 0.0, 0.2641], ["Si", 0.25, 0.25, 0.2641], ["Si", 0.0, 0.5, 0.2641], ["Si", 0.25, 0.75, 0.2641], ["Si", 0.5, 0.0, 0.2641], ["Si", 0.75, 0.25, 0.2641], ["Si", 0.5, 0.5, 0.2641], ["Si", 0.75, 0.75, 0.2641], ["Si", 0.125, 0.375, 0.22], ["Si", 0.375, 0.125, 0.22], ["Si", 0.125, 0.875, 0.22], ["Si", 0.375, 0.625, 0.22], ["Si", 0.625, 0.375, 0.22], ["Si", 0.875, 0.125, 0.22], ["Si", 0.625, 0.875, 0.22], ["Si", 0.875, 0.625, 0.22], ["Si", 0.0, 0.25, 0.176], ["Si", 0.25, 0.0, 0.176], ["Si", 0.0, 0.75, 0.176], ["Si", 0.25, 0.5, 0.176], ["Si", 0.5, 0.25, 0.176], ["Si", 0.75, 0.0, 0.176], ["Si", 0.5, 0.75, 0.176], ["Si", 0.75, 0.5, 0.176], ["Si", 0.125, 0.125, 0.132], ["Si", 0.375, 0.375, 0.132], ["Si", 0.125, 0.625, 0.132], ["Si", 0.375, 0.875, 0.132], ["Si", 0.625, 0.125, 0.132], ["Si", 0.875, 0.375, 0.132], ["Si", 0.625, 0.625, 0.132], ["Si", 0.875, 0.875, 0.132], ["Si", 0.9998, 0.9995, 0.085], ["Si", 0.2552, 0.2466, 0.09], ["Si", 0.9932, 0.5036, 0.089], ["Si", 0.249, 0.7537, 0.086], ["Si", 0.4992, 0.9989, 0.0879], ["Si", 0.7536, 0.2523, 0.0868], ["Si", 0.5033, 0.4952, 0.0868], ["Si", 0.7502, 0.7526, 0.0876], ["Si", 0.1209, 0.3695, 0.0514], ["Si", 0.3823, 0.1304, 0.0439], ["Si", 0.1264, 0.877, 0.0375], ["Si", 0.3781, 0.6244, 0.0441], ["Si", 0.6332, 0.3757, 0.0404], ["Si", 0.8779, 0.1318, 0.0406], ["Si", 0.629, 0.8817, 0.0432], ["Si", 0.872, 0.6284, 0.0424], ["Si", 0.025, 0.2482, 0.9991], ["Si", 0.2363, 0.0358, 0.9991], ["Si", 0.0236, 0.7173, 0.9975], ["Si", 0.2291, 0.5006, 0.0084], ["Si", 0.5294, 0.23, 0.997], ["Si", 0.737, 0.0213, 0.9978], ["Si", 0.5217, 0.7372, 0.0014], ["Si", 0.7319, 0.5268, 0.9955], ["Tb", 0.2304, 0.7438, 0.8406], ["Tb", 0.5391, 0.9468, 0.7307], ["Tb", 0.9492, 0.6828, 0.804], ["O", 0.9238, 0.061, 0.874], ["O", 0.459, 0.7752, 0.9548], ["Tb", 0.6511, 0.1781, 0.5347], ["Tb", 0.4885, 0.4829, 0.8183], ["O", 0.3002, 0.0239, 0.9516], ["Tb", 0.0188, 0.0296, 0.8102], ["O", 0.9933, 0.4747, 0.7712], ["O", 0.8911, 0.5833, 0.5582], ["O", 0.4681, 0.302, 0.6619], ["O", 0.6058, 0.7952, 0.7739], ["O", 0.6962, 0.5347, 0.807], ["Tb", 0.9682, 0.5209, 0.6997], ["O", 0.7379, 0.9792, 0.7075], ["O", 0.2937, 0.5405, 0.8111], ["O", 0.5309, 0.5147, 0.4927], ["O", 0.9536, 0.5191, 0.8629], ["O", 0.8799, 0.8695, 0.4542], ["O", 0.6269, 0.9882, 0.8827], ["Tb", 0.2926, 0.6113, 0.7417], ["O", 0.7214, 0.7369, 0.4921], ["O", 0.49, 0.502, 0.7456], ["O", 0.4105, 0.1391, 0.8813], ["O", 0.2437, 0.8603, 0.6362], ["O", 0.4861, 0.2587, 0.5698], ["O", 0.9694, 0.247, 0.814], ["O", 0.4752, 0.2853, 0.8106], ["Tb", 0.1373, 0.6879, 0.6309], ["O", 0.6431, 0.7199, 0.6671], ["Tb", 0.5939, 0.8558, 0.5395], ["Tb", 0.1894, 0.168, 0.7217], ["O", 0.2708, 0.4146, 0.5718], ["Tb", 0.7251, 0.9921, 0.6322], ["O", 0.7998, 0.4695, 0.6514], ["Tb", 0.0822, 0.5016, 0.549], ["Tb", 0.9052, 0.8941, 0.5325], ["O", 0.2451, 0.6282, 0.9], ["Tb", 0.2859, 0.2352, 0.9268], ["O", 0.0645, 0.4776, 0.6204], ["Tb", 0.446, 0.7707, 0.6494], ["O", 0.191, 0.1525, 0.7967], ["O", 0.1822, 0.2298, 0.4795], ["O", 0.4665, 0.2908, 0.9548], ["Tb", 0.6285, 0.3727, 0.6229], ["O", 0.7485, 0.2001, 0.6424], ["Tb", 0.8206, 0.3779, 0.7931], ["O", 0.7121, 0.2871, 0.7422], ["O", 0.7539, 0.322, 0.8621], ["O", 0.9905, 0.3, 0.6859], ["Tb", 0.8477, 0.1656, 0.7063], ["O", 0.0126, 0.0508, 0.7359], ["O", 0.5369, 0.5405, 0.8848], ["Tb", 0.9661, 0.2145, 0.5023], ["Tb", 0.4286, 0.1193, 0.6237], ["Tb", 0.0838, 0.5165, 0.9179], ["O", 0.1515, 0.3341, 0.8812], ["Tb", 0.2621, 0.8572, 0.5471], ["O", 0.7566, 0.3339, 0.5659], ["Tb", 0.9086, 0.8723, 0.9039], ["O", 0.3685, 0.3651, 0.4591], ["O", 0.1221, 0.5994, 0.992], ["O", 0.9961, 0.3198, 0.9543], ["O", 0.1656, 0.5692, 0.6896], ["O", 0.3597, 0.8988, 0.8461], ["Tb", 0.2538, 0.406, 0.6512], ["Tb", 0.4954, 0.295, 0.734], ["Tb", 0.9208, 0.3237, 0.6173], ["O", 0.3913, 0.1035, 0.737], ["O", 0.2781, 0.7983, 0.4808], ["Tb", 0.1191, 0.0163, 0.6219], ["O", 0.9896, 0.73, 0.9469], ["Tb", 0.4096, 0.5757, 0.9339], ["O", 0.1221, 0.6195, 0.4582], ["O", 0.5864, 0.054, 0.7978], ["O", 0.0687, 0.8889, 0.569], ["Tb", 0.9079, 0.8686, 0.7138], ["O", 0.623, 0.1373, 0.4553], ["O", 0.0575, 0.8387, 0.8523], ["O", 0.7966, 0.7459, 0.8642], ["O", 0.2329, 0.1792, 0.6499], ["O", 0.8323, 0.0791, 0.5349], ["O", 0.8094, 0.9528, 0.9603], ["Tb", 0.1456, 0.3677, 0.8053], ["O", 0.2055, 0.6589, 0.5618], ["Tb", 0.7469, 0.5497, 0.8804], ["O", 0.5912, 0.0285, 0.5774], ["Tb", 0.3735, 0.0861, 0.8109], ["O", 0.9856, 0.436, 0.4845], ["Tb", 0.938, 0.256, 0.8845], ["O", 0.7714, 0.3009, 0.4807], ["O", 0.8809, 0.8865, 0.7878], ["Tb", 0.6062, 0.1773, 0.8574], ["O", 0.2644, 0.4376, 0.9612], ["O", 0.4417, 0.7717, 0.5708], ["O", 0.5201, 0.9682, 0.6587], ["O", 0.4131, 0.7652, 0.7185], ["O", 0.7628, 0.839, 0.5815], ["Tb", 0.6451, 0.6408, 0.735], ["Tb", 0.4472, 0.9444, 0.9077], ["O", 0.6196, 0.5486, 0.5804], ["Tb", 0.2804, 0.2383, 0.5426], ["O", 0.4968, 0.9743, 0.4916], ["Tb", 0.7378, 0.5006, 0.5233], ["O", 0.9527, 0.7147, 0.6591], ["O", 0.9319, 0.0066, 0.6512], ["O", 0.0551, 0.2706, 0.5608], ["O", 0.2575, 0.3535, 0.7331], ["O", 0.8526, 0.6671, 0.7387], ["O", 0.7885, 0.4963, 0.9491], ["O", 0.3642, 0.5789, 0.6341], ["O", 0.1381, 0.718, 0.7769], ["O", 0.6262, 0.1189, 0.9813], ["Tb", 0.7003, 0.8915, 0.8224], ["O", 0.2841, 0.0572, 0.5726], ["Tb", 0.7869, 0.6567, 0.6191], ["Tb", 0.4076, 0.5653, 0.5646], ["O", 0.6122, 0.6216, 0.9853], ["O", 0.1389, 0.1507, 0.9845], ["O", 0.0308, 0.0218, 0.4837]]}, "definitions": "The barrier for holes is the channel's valence edge less the insulator's, and that for electrons is the insulator's conduction edge less the channel's. By our own rule, the glass's valence edge passes over one filled level for every 20 anions, which in oxides usually puts it 0.2 to 0.7 eV under the highest, and with nitrogen can put it further. Its conduction edge passes over up to as many empty levels that are spread over fewer than ten atoms.", "run_times": ["r²SCAN and HSE06 on the channel's crystal in our DFT code (8 atoms): 26 s on 16 vCPUs (Intel Xeon).", "melt, quench and vibrations of the glass with PET-MAD, 6 runs (95 atoms): 2,027 to 2,539 s each on 4 vCPUs (AMD EPYC).", "r²SCAN relaxation of the glass in our DFT code, 6 runs (95 atoms): 109 to 561 s each on 16 vCPUs (AMD EPYC, Intel Xeon).", "levels of the glass in our DFT code, once with HSE06 and twice with dielectric-dependent PBE0, 6 runs (95 atoms): 208 to 405 s each on 16 vCPUs (AMD EPYC).", "melt and quench of the insulator on the channel with PET-MAD, 10 runs (209 atoms): 478 to 1,571 s each on 16 vCPUs (AMD EPYC, Intel Xeon).", "r²SCAN relaxation of the stack in our DFT code, 10 runs (209 atoms): 155 to 253 s each on 16 vCPUs (AMD EPYC, Intel Xeon)."]}